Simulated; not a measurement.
{"material": "amorphous SiO₂/largely crystalline HfO₂ with an oxide layer of 75% Mg and 25% Sr", "family": "dipole layers between amorphous silica and largely crystalline hafnia", "design": {"dopant": "Sr", "codopant": "Mg", "share": 75}, "added_cations_1e14_per_cm2": {"Mg": 5.44, "Sr": 1.81}, "method": "Learned potentials made this structure. NEP89 quenched the two films, and PET-MAD relaxed them, and then, with every mass set to 25 u, melted the middle of the stack at 5000 K, held it at 3200 K for 4.5 ps, cooled it to 1400 K in 9 ps and then to 100 K, and relaxed it. r²SCAN at 500 eV (PAW, Γ point, dipole correction) then relaxed it for up to 12 steps, towards 0.12 eV/Å. Atoms tagged 0 stayed where the potentials put them, and those tagged 2 moved as one body. The undoped stacks' and crystalline oxides' values were calculated beforehand in the DFT code, with the same PAW files. A threshold shift is the vacuum step of a blank, which is the same stack with a layer of HfO₂, less this stack's.", "check_against_measurements": "This method missed its check: for six elements, differences between mean shifts were 0.32 V off, where 0.25 was allowed and predicting no change gives 0.44. That supports a large change's direction, and not its size. The other quantities are unchecked. Measured with Sr alone, in other stacks: the most negative of five caps of unknown dose (Kirsch et al., Applied Physics Letters, 2008), whose shifts were 0.25 to 0.6 V in size (Sivasubramani et al., VLSI Symposium 2007).", "limits": "There is no silicon channel, gate metal or fixed charge, and the layer was put at the interface by hand. The potentials have no explicit long-range electrostatics. PET-MAD's energies favour large dipoles more than r²SCAN's do, so it probably exaggerates differences between layers. The slab's free faces can set its gap. The melt's height is fixed by an assumed volume for each oxide, which the added thickness mostly repeats.", "note": "This is one small glass. Its step scatters from glass to glass by 0.6 to 1.2 V, depending on the layer, so only the mean of many is a prediction. A state's shares are as the DFT code divides it among the atoms, and another division would give other shares.", "zero_of_the_shifts": "The blank only adds HfO₂ to HfO₂, which should shift nothing, yet its vacuum step lies 0.26 ± 0.05 V from that of the stack with no layer, for an unknown cause. So the zero of these shifts is unsure by about that much, and those from the blank were mostly more negative than the measured ones.", "threshold_shift_of_all_cells_V": {"mean": -0.595, "standard_error": 0.08, "cells": 128, "mean_from_the_stack_with_no_layer": -0.33}, "r2SCAN": {"vacuum_step_hafnia_less_silica_eV": -1.635, "slab_gap_eV": 4.11, "highest_filled_state_shares": {"O": 0.94, "Si": 0.04, "Hf": 0.01, "Mg": 0.0, "Sr": 0.0}, "lowest_empty_state_shares": {"O": 0.41, "Si": 0.0, "Hf": 0.59, "Mg": 0.0, "Sr": 0.0}, "threshold_shift_V": 0.868, "largest_force_left_eV_per_angstrom": 0.063, "dopants": {"Mg": {"effective_coordination_number": 4.12, "oxygen_bond_angstrom": 2.001, "share_of_its_oxygens_on_Si": 0.69, "share_of_its_oxygens_on_Hf": 0.5}, "Sr": {"effective_coordination_number": 4.78, "oxygen_bond_angstrom": 2.55, "share_of_its_oxygens_on_Si": 0.82, "share_of_its_oxygens_on_Hf": 0.36}}, "Si_O_Si_bridges": 38, "oxygens_on_one_Si": 20, "O_O_bonds": 0}, "structure_from_the_learned_potentials": {"cell_angstrom": [10.5, 10.5, 28.0], "elements": "O Si Si O O Si Si O O Si O O O O O O Si Si O O O O O Si O O O O O Si O O Si Si Si O O O O O Si O Si O O Si O Si O O O O O O Si Si Si O Si O Si O O O O O Si Si Si O O O O O Hf O O O O O Hf O Hf O Hf O O O O Hf O O O O O Hf O Hf Hf O Hf O O Hf Hf O O O O Hf O O Hf O O Hf Hf O Hf Hf O Hf Hf O O O Hf O O O O Hf O Hf O O Hf Hf O O O O O O Mg Sr O Mg Mg Mg O O O O Mg Mg O Sr O O", "tags": "1000100101101101111100110000111110100111001011001001100111001011001001112222122121212212112222211222212112121122122112121111112121122112221111111111111111111111", "positions_angstrom": [[0.627, 3.877, 10.302], [0.858, 0.258, 6.44], [0.683, 7.931, 6.093], [0.767, 7.976, 7.723], [8.18, 2.521, 10.81], [5.648, 7.048, 6.347], [1.409, 3.101, 6.506], [9.143, 4.181, 15.73], [6.904, 7.275, 5.295], [10.193, 8.868, 14.375], [4.824, 8.339, 12.413], [8.52, 2.298, 7.968], [10.301, 1.036, 12.357], [2.128, 9.309, 9.978], [2.857, 6.079, 7.812], [4.196, 0.294, 10.314], [1.088, 0.764, 13.16], [7.922, 3.448, 12.19], [7.595, 7.523, 11.063], [10.209, 9.026, 9.86], [10.346, 3.455, 6.247], [1.143, 9.414, 5.559], [8.934, 9.19, 15.442], [3.581, 7.872, 13.338], [4.306, 6.373, 5.691], [8.108, 4.556, 6.746], [7.948, 8.412, 7.379], [8.141, 2.042, 5.495], [6.386, 0.072, 11.726], [7.541, 2.56, 9.294], [10.017, 6.225, 11.197], [1.837, 6.222, 10.349], [1.279, 6.603, 16.022], [8.178, 8.204, 5.759], [5.778, 0.258, 10.284], [1.36, 10.481, 7.963], [1.685, 6.778, 5.565], [2.056, 1.656, 10.249], [6.259, 9.407, 9.393], [9.351, 1.441, 15.797], [8.206, 0.493, 6.048], [6.148, 6.028, 7.495], [7.4, 9.851, 15.521], [6.993, 0.261, 7.143], [0.839, 10.069, 14.368], [2.642, 0.213, 10.668], [1.627, 2.932, 8.093], [8.802, 3.104, 6.572], [9.13, 3.307, 13.283], [5.395, 8.51, 7.076], [6.852, 3.969, 8.998], [6.37, 1.459, 9.402], [4.465, 6.531, 9.912], [9.749, 0.4, 6.563], [2.838, 5.842, 6.218], [1.911, 3.133, 9.635], [8.412, 6.207, 10.73], [7.8, 4.95, 11.585], [6.639, 9.308, 7.812], [1.596, 1.596, 5.872], [0.842, 5.206, 11.217], [2.412, 4.269, 5.933], [3.617, 9.189, 14.473], [4.096, 6.78, 14.494], [9.667, 7.594, 5.569], [8.064, 9.692, 5.054], [3.176, 5.788, 9.43], [0.899, 9.18, 8.814], [7.376, 5.182, 8.064], [8.378, 5.943, 9.096], [6.749, 3.035, 13.246], [3.187, 4.144, 9.725], [4.713, 6.579, 21.135], [4.383, 8.329, 22.946], [3.234, 10.079, 22.52], [7.192, 4.829, 22.9], [6.072, 8.403, 19.361], [9.636, 8.332, 22.943], [7.234, 10.083, 20.94], [1.013, 1.319, 19.302], [0.57, 1.329, 21.413], [2.667, 7.103, 16.721], [5.827, 4.828, 21.421], [8.213, 8.022, 18.128], [3.237, 3.079, 22.517], [1.939, 4.835, 22.896], [9.195, 2.743, 18.346], [7.24, 6.573, 20.938], [6.002, 4.738, 19.268], [7.403, 9.874, 18.838], [4.71, 3.079, 21.127], [4.709, 10.082, 21.135], [9.961, 6.583, 21.13], [1.938, 1.329, 22.886], [9.635, 4.835, 22.946], [2.457, 9.978, 18.858], [0.796, 8.432, 19.265], [8.49, 6.58, 22.523], [5.825, 1.332, 21.425], [9.633, 1.325, 22.941], [8.488, 3.08, 22.528], [1.855, 1.742, 14.238], [1.985, 3.083, 20.934], [2.365, 3.083, 18.799], [7.985, 2.602, 14.963], [7.24, 3.08, 20.942], [6.662, 2.771, 16.831], [9.961, 3.083, 21.138], [3.544, 1.25, 18.765], [10.344, 1.263, 17.502], [9.955, 10.08, 21.125], [7.194, 8.329, 22.892], [10.075, 4.502, 17.518], [1.985, 10.076, 20.933], [1.989, 6.579, 20.933], [7.332, 3.207, 18.744], [6.977, 6.64, 18.762], [4.379, 1.334, 22.946], [2.664, 0.126, 15.466], [3.237, 6.578, 22.521], [1.08, 2.989, 17.242], [4.996, 1.42, 17.271], [2.054, 6.716, 18.878], [3.141, 5.029, 18.89], [0.702, 4.741, 19.288], [3.325, 8.215, 19.062], [0.576, 4.834, 21.419], [2.161, 7.678, 12.729], [1.942, 8.331, 22.89], [8.316, 5.117, 18.342], [0.495, 7.708, 15.179], [8.488, 10.079, 22.522], [7.191, 1.334, 22.901], [4.588, 7.946, 16.095], [9.266, 10.32, 18.351], [4.381, 4.825, 22.94], [0.574, 8.333, 21.415], [5.823, 8.331, 21.421], [1.229, 4.786, 12.702], [6.347, 1.331, 19.134], [0.344, 6.548, 17.408], [6.8, 10.383, 16.968], [1.287, 5.113, 15.469], [3.964, 9.837, 17.005], [10.02, 8.507, 17.773], [8.744, 10.104, 11.364], [7.159, 0.546, 14.461], [5.677, 7.648, 10.8], [10.46, 4.409, 14.13], [0.752, 8.001, 11.439], [2.334, 0.118, 12.262], [4.178, 1.418, 15.435], [6.263, 8.728, 15.114], [3.976, 3.222, 17.301], [4.692, 4.917, 17.827], [5.706, 9.856, 13.386], [5.563, 6.575, 17.237], [3.206, 3.698, 14.669], [1.361, 10.309, 17.071], [9.822, 8.555, 12.885]]}, "structure_after_r2SCAN": {"cell_angstrom": [10.5, 10.5, 28.0], "elements": "O Si Si O O Si Si O O Si O O O O O O Si Si O O O O O Si O O O O O Si O O Si Si Si O O O O O Si O Si O O Si O Si O O O O O O Si Si Si O Si O Si O O O O O Si Si Si O O O O O Hf O O O O O Hf O Hf O Hf O O O O Hf O O O O O Hf O Hf Hf O Hf O O Hf Hf O O O O Hf O O Hf O O Hf Hf O Hf Hf O Hf Hf O O O Hf O O O O Hf O Hf O O Hf Hf O O O O O O Mg Sr O Mg Mg Mg O O O O Mg Mg O Sr O O", "tags": "1000100101101101111100110000111110100111001011001001100111001011001001112222122121212212112222211222212112121122122112121111112121122112221111111111111111111111", "positions_angstrom": [[0.669, 3.896, 10.261], [0.858, 0.258, 6.44], [0.683, 7.931, 6.093], [0.767, 7.976, 7.723], [8.226, 2.544, 10.773], [5.648, 7.048, 6.347], [1.409, 3.101, 6.506], [9.457, 4.228, 15.572], [6.904, 7.275, 5.295], [10.453, 8.954, 14.235], [4.987, 8.417, 12.238], [8.52, 2.298, 7.968], [10.495, 1.067, 12.234], [2.139, 9.309, 9.973], [2.857, 6.079, 7.812], [4.246, 0.257, 10.114], [1.285, 0.845, 13.046], [8.03, 3.526, 12.114], [7.725, 7.58, 11.025], [10.223, 9.024, 9.859], [10.346, 3.455, 6.247], [1.143, 9.414, 5.559], [9.186, 9.284, 15.247], [3.81, 7.898, 13.204], [4.306, 6.373, 5.691], [8.108, 4.556, 6.746], [7.948, 8.412, 7.379], [8.141, 2.042, 5.495], [6.417, 0.209, 11.674], [7.56, 2.573, 9.279], [10.106, 6.217, 11.169], [1.904, 6.267, 10.287], [1.573, 6.694, 15.829], [8.178, 8.204, 5.759], [5.82, 0.28, 10.225], [1.36, 10.481, 7.963], [1.685, 6.778, 5.565], [2.144, 1.676, 10.227], [6.329, 9.402, 9.4], [9.684, 1.518, 15.605], [8.206, 0.493, 6.048], [6.148, 6.028, 7.495], [7.679, 9.94, 15.286], [6.993, 0.261, 7.143], [1.09, 10.152, 14.245], [2.729, 0.218, 10.587], [1.627, 2.932, 8.093], [8.802, 3.104, 6.572], [9.32, 3.396, 13.107], [5.395, 8.51, 7.076], [6.852, 3.969, 8.998], [6.392, 1.478, 9.343], [4.555, 6.502, 9.878], [9.749, 0.4, 6.563], [2.838, 5.842, 6.218], [1.956, 3.144, 9.614], [8.511, 6.25, 10.679], [7.845, 5.009, 11.507], [6.639, 9.308, 7.812], [1.596, 1.596, 5.872], [0.937, 5.228, 11.145], [2.412, 4.269, 5.933], [3.871, 9.226, 14.313], [4.426, 6.829, 14.328], [9.667, 7.594, 5.569], [8.064, 9.692, 5.054], [3.245, 5.795, 9.398], [0.899, 9.18, 8.814], [7.376, 5.182, 8.064], [8.413, 5.955, 9.054], [6.907, 3.154, 13.229], [3.231, 4.154, 9.72], [5.201, 6.674, 20.878], [4.871, 8.423, 22.689], [3.722, 10.174, 22.263], [7.679, 4.924, 22.643], [6.511, 8.49, 19.11], [10.124, 8.427, 22.686], [7.722, 10.177, 20.684], [1.444, 1.416, 19.054], [1.058, 1.424, 21.157], [2.975, 7.215, 16.464], [6.315, 4.923, 21.165], [8.625, 8.118, 17.856], [3.725, 3.173, 22.261], [2.427, 4.929, 22.639], [9.618, 2.832, 18.149], [7.728, 6.668, 20.682], [6.425, 4.824, 19.013], [7.81, 9.976, 18.585], [5.198, 3.174, 20.87], [5.197, 10.177, 20.879], [10.449, 6.677, 20.873], [2.426, 1.424, 22.629], [10.123, 4.929, 22.69], [2.893, 10.062, 18.595], [1.264, 8.536, 19.019], [8.978, 6.674, 22.266], [6.313, 1.426, 21.168], [10.121, 1.42, 22.685], [8.976, 3.175, 22.271], [2.08, 1.853, 14.078], [2.473, 3.178, 20.677], [2.773, 3.178, 18.528], [8.261, 2.659, 14.823], [7.728, 3.174, 20.685], [7.021, 2.874, 16.619], [10.449, 3.178, 20.881], [3.964, 1.354, 18.533], [10.728, 1.353, 17.274], [10.442, 10.174, 20.868], [7.682, 8.424, 22.635], [10.491, 4.58, 17.288], [2.473, 10.171, 20.676], [2.477, 6.674, 20.677], [7.757, 3.298, 18.519], [7.405, 6.732, 18.49], [4.867, 1.428, 22.689], [2.975, 0.23, 15.242], [3.725, 6.673, 22.264], [1.476, 3.053, 16.98], [5.354, 1.501, 17.005], [2.501, 6.788, 18.62], [3.594, 5.123, 18.587], [1.172, 4.791, 19.037], [3.784, 8.284, 18.725], [1.064, 4.928, 21.162], [2.36, 7.662, 12.68], [2.43, 8.426, 22.633], [8.743, 5.201, 18.132], [0.717, 7.815, 15.093], [8.976, 10.173, 22.265], [7.679, 1.428, 22.644], [4.898, 8.013, 15.938], [9.675, 10.402, 18.138], [4.869, 4.92, 22.684], [1.062, 8.428, 21.158], [6.311, 8.425, 21.165], [1.464, 4.8, 12.585], [6.765, 1.424, 18.901], [0.716, 6.618, 17.257], [7.138, 10.498, 16.739], [1.545, 5.197, 15.297], [4.313, 9.965, 16.772], [10.445, 8.601, 17.564], [8.807, 10.136, 11.388], [7.479, 0.634, 14.23], [5.816, 7.648, 10.681], [10.706, 4.411, 13.996], [0.94, 8.027, 11.373], [2.548, 0.159, 12.198], [4.547, 1.458, 15.135], [6.515, 8.845, 14.908], [4.343, 3.289, 17.001], [5.15, 4.947, 17.53], [5.773, 9.975, 13.309], [5.968, 6.655, 16.988], [3.522, 3.821, 14.31], [1.731, 10.389, 16.857], [10.075, 8.598, 12.761]]}, "run_times": ["melt and quench of 2 cells with the learned potential PET-MAD, 64 runs (160 atoms): 2,382 to 5,599 s each on 4 vCPUs (AMD EPYC, Intel Xeon).", "r²SCAN relaxation, 128 runs (160 atoms): 110 to 929 s each on 16 vCPUs (AMD EPYC, Intel Xeon).", "HSE06 single point, 4 runs (160 atoms): 426 to 671 s each on 16 vCPUs (AMD EPYC)."]}